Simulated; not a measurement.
{"formula": "Cu2HgIn2S5", "space_group": "Cm", "property": "vacancy", "of": {"defect": "S vacancy", "site": ["S", "2a", 0.9012, 0, 0.1216], "charge": 0}, "method": {"name": "r²SCAN supercell, relaxed in a fixed cell", "program": "dft", "known_error": "In 25 pure metals the vacancy's energy was 0.3 eV from the measured one on average and up to 1.1 eV off; no alloy or metallic compound was checked, and of magnetic compounds only two oxides, whose O vacancies were 0.3 and 0.9 eV too high."}, "notes": ["It is in a supercell of 60 atoms that repeats every 11.2 Å.", "In the compound the chemical potential of S is at most its element's, and wherever it is lower, the vacancy costs less by as much.", "An element's sites are numbered in the order in which the structure lists them.", "The values leave out spin–orbit coupling.", "The remaining notes are on the crystal's structure and ground state.", "r²SCAN puts Cu's and Ag's filled d levels too high, so such a compound's gap is typically 0.6 to 1.1 eV too narrow, and can close."], "values": {"formation_energy_with_its_atom_put_in_its_element_eV": 1.37, "the_same_with_no_atom_moved_eV": 2.78, "element_as": "orthorhombic S₈ (space group Fddd)", "change_of_net_moment_muB": 0.0}, "structure": {"cell": {"a": 20.693, "b": 3.966, "c": 5.594, "beta": 105.4}, "sites": [["Cu", "2a", 0, 0, 0], ["Cu", "2a", 0.1904, 0, 0.1943], ["Hg", "2a", 0.4031, 0, 0.4162], ["In", "2a", 0.5949, 0, 0.6054], ["In", "2a", 0.7924, 0, 0.8068], ["S", "2a", 0.0946, 0, 0.3321], ["S", "2a", 0.2857, 0, 0.526], ["S", "2a", 0.4997, 0, 0.7936], ["S", "2a", 0.6939, 0, 0.9818], ["S", "2a", 0.9012, 0, 0.1216]], "relaxed_in": "r²SCAN", "starting_structure": "a calculated one, made by putting other elements into a structure from the Materials Project or the Crystallography Open Database and relaxing it with the learned potential PET-OMat"}, "ground_state": {"method": "r²SCAN", "program": "dft", "energy_above_hull_meV_per_atom": 13, "magnetic_order": "none"}, "notes_on_the_results": {"notes": ["Of the sites that DFT relaxed, the cheapest is S5.", "Relaxing moves the nearest atoms: 1 Cu by 0.50 Å outwards; 1 In by 0.34 Å inwards; 2 Hg by 0.75 Å inwards. The distances that shorten by 0.4 Å or more, to under 3.6 Å, are 1 Hg–Hg from 3.97 to 2.82 Å, 2 Hg–In from 4.08 to 3.13 Å and 1 Cu–Cu from 3.80 to 3.37 Å.", "A learned potential (PET-OMat) gave DFT its first guesses, and found no other low minimum by pushing the atoms around this vacancy. From the undistorted crystal, DFT reached the same energy. Also relaxed: S3, 0.19 eV higher (its largest move is Hg's 1.07 Å and its shortest new contact is Hg–In at 2.78 Å); S4, 0.73 eV higher (its largest move is Cu's 0.64 Å and its shortest new contact is In–In at 2.95 Å); S2 from its first guess, 0.86 eV higher (its largest move is Hg's 1.05 Å and its shortest new contact is Hg–In at 2.99 Å); S2 from a pushed guess, 0.92 eV higher; S1, 0.96 eV higher. That comparison is only on the relaxation's coarser k-points."]}, "run_times": {"this_property": ["The learned potential PET-OMat, relaxations of a supercell with a vacancy (59 atoms, 5 defect positions): 58 s on 16 vCPUs (AMD EPYC).", "r²SCAN relaxation in a fixed cell, 12 runs (15 k-points): from 46 s (59 atoms, 5 steps) to 89 s (59 atoms, 10 steps) on 16 vCPUs (AMD EPYC), summing to 13 min.", "r²SCAN single point, 28 runs (59 atoms): from 26 s (15 k-points) to 2.4 min (135 k-points) on 16 vCPUs (AMD EPYC), summing to 28 min.", "r²SCAN single point, 2 runs (10 atoms): 25 s (90 k-points) and 3.4 min (810 k-points) on 4 vCPUs (Intel Xeon).", "Together these used 11 vCPU-hours.", "Its runs, timed or not, include those on the perfect crystal, but not any shared ones behind its element's energy."]}}